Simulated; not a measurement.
{"formula": "Ac2ZnCoO6", "space_group": "Fm-3m", "property": "refractive index and optical absorption", "method": {"name": "r²SCAN+U by independent particles, moved to HSE06's gap, without excitons, local fields, phonons or spin–orbit coupling", "program": "dft", "known_error": "We have no test on magnets, and in our tests on 54 other crystals with direct gaps over 1.2 eV, it missed the refractive index measured below the gap by 3% on average."}, "notes": ["In a magnet one shift for all transitions is crude, and those within an ion's own shell, which colour many such crystals, are missing. Its magnetic order, with its orbitals, has less symmetry than the given structure, and so adds to any difference between polarisations. Domains, or warmth, would average that part out.", "The onsets share the error of HSE06's gap. In our tests on 44 magnetic insulators of 3d metals, HSE06 missed the measured gap, mostly an edge of absorption, by 0.7 eV on average, and was usually too wide.", "The remaining notes are on the crystal's structure and ground state.", "In our tests on oxides, the gap in r²SCAN with a U missed measured ones by 0.5 eV on average, and was about as often too wide as too narrow.", "r²SCAN+U can choose the wrong magnetic order, or give one to a crystal that really has none."], "caution": "Some of these results are doubtful; see the notes after them.", "structure": {"cell": {"a": 7.844}, "sites": [["Zn", "4a", 0, 0, 0], ["Co", "4b", 0.5, 0.5, 0.5], ["Ac", "8c", 0.25, 0.25, 0.25], ["O", "24e", 0.2594, 0, 0]], "relaxed_in": "r²SCAN+U (U = 2.3 eV on Co)", "starting_structure": "a calculated one from the Alexandria database"}, "values": {"refractive_index_at_long_wavelengths": 2.51, "electronic_permittivity": 6.29, "refractive_index_at_589_nm": 2.76, "abbe_number": null, "onset_of_direct_absorption_at_1_per_μm_eV": 2.83, "onset_above_band_gap_eV": 0.84, "onset_of_direct_absorption_at_10_per_μm_eV": 2.98, "direct_absorption_at_589_nm_per_μm": 0, "efficiency_of_an_ideal_solar_cell_0.5_μm_thick_by_direct_absorption_percent": 5.5}, "ground_state": {"method": "r²SCAN+U", "program": "dft", "energy_above_hull_meV_per_atom": 0, "magnetic_order": "antiferromagnetic"}, "notes_on_the_results": {"notes": ["Every transition is moved up by 1.09 eV, which makes the least direct gap 2.47 eV, as in HSE06. The band gap in HSE06 is 1.99 eV, and without phonons nothing is absorbed between the two.", "The transition across r²SCAN+U's least direct gap is forbidden or nearly so: its Kane energy 2|p|²/m is under 0.01 eV. The first transition at that point whose mean Kane energy is 1 eV or more lies 0.87 eV higher.", "Direct absorption that is under 1 per μm, but can still matter in a thick piece, begins at the least direct gap of 2.47 eV.", "Some polarisation reaches 1 per μm at 2.72 eV, and at 2.91 eV all of them do, a spread of 0.19 eV.", "Up to 9 eV, the mean ε₂, smoothed by 0.1 eV, has peaks of 10 at 3.2 eV, 7.3 at 4.2 eV and 1.7 at 6.3 eV.", "The mean index rises by 0.3144 from 656 to 486 nm, for an Abbe number of 5.6, which doesn't count, since the crystal absorbs at or near those wavelengths.", "Sunlight (AM1.5G) offers 14.7 mA/cm² above the band gap of 1.99 eV, of which a film 500 nm thick on a mirror, with no reflection at its front, absorbs 3.6 by direct transitions. With only the radiative loss of a perfect absorber with that gap, a film's efficiency would be 5.5%. With so indirect a gap a real film also absorbs with a phonon's help, as silicon does, and could be far more efficient.", "The order of its spins splits polarisations that the given structure makes alike, so the spread of the onsets is unsure, and the birefringence may owe something to that order."]}, "run_times": {"this_property": ["HSE06 single point with band energies (20 atoms, 36 k-points, bands at 7 k-points, spin-polarised): 2.2 min on 32 vCPUs (Intel Xeon).", "r²SCAN+U single point with independent-particle optics, 2 runs (20 atoms, 216 k-points, spin-polarised): 1.7 min (1 k-point for the optics, 84 empty bands) and 54 min (113 empty bands, k·p interpolation between the k-points) on 16 vCPUs (Intel Xeon).", "Together these used 16 vCPU-hours."]}}